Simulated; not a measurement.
{"formula": "YHf2Pd9", "space_group": "P4/mmm", "property": "orbital make-up of the electronic states", "method": {"name": "r²SCAN, with Löwdin's projections of the states", "program": "our DFT code", "known_error": "In our tests on 61 crystals, our DFT code and VASP agreed within 0.05 eV on a centre and 1 point on a share nine times in ten, but another choice of orbitals often changes a share by 10 to 60% of itself, and typically moves a centre by 0.1 eV, or by 0.3 for an early metal's d and 0.7 for a metal's p."}, "notes": ["Our DFT code projects the states on free atoms' orbitals, made orthogonal by Löwdin's method, and our own script averages over energy, so counts and shares are approximate.", "A shell's centre is the mean energy of the middle 80% of its filled states, over all its element's atoms, and its marks are the means around their 10% and 90% points. Its count includes its share of the bonds, so a formally empty shell has one too.", "Energies are from the Fermi level, and states are counted down to −12 eV, or −17 for Y 4d and Hf 5d. A shell may have gaps between its marks, so its centre is a mean and needn't be a level. Weight in a distant band can pull a mark far out, and the centre too.", "Densities of states are of both spins, and are converged to about 5%, except beside narrow peaks and in dips. Those at the Fermi level are averaged over about 0.1 eV, so beside a steep edge they take in its tail.", "The d shell of Y is wide enough to take in part of the neighbours' states, so its weight in the filled states and at the Fermi level can be too high.", "These states are calculated without spin–orbit coupling, which would split Hf 5d."], "caution": "Some of these results are doubtful; see the notes after them.", "structure": {"cell": {"a": 4.012, "c": 12.077}, "sites": [["Y", "1a", 0, 0, 0], ["Hf", "2g", 0, 0, 0.3344], ["Pd", "1c", 0.5, 0.5, 0], ["Pd", "2e", 0, 0.5, 0.5], ["Pd", "2h", 0.5, 0.5, 0.338], ["Pd", "4i", 0, 0.5, 0.1761]], "relaxed_in": "r²SCAN", "starting_structure": "a calculated one from the Alexandria database"}, "values": {"filled_shells": {"Y 4d": {"electrons_per_atom": 2.0, "centre_eV": -2.96, "lower_mark_eV": -4.9, "upper_mark_eV": -0.7}, "Hf 5d": {"electrons_per_atom": 2.7, "centre_eV": -3.35, "lower_mark_eV": -5.3, "upper_mark_eV": -0.8}, "Pd 4d": {"electrons_per_atom": 9.3, "centre_eV": -3.19, "lower_mark_eV": -4.9, "upper_mark_eV": -1.4}}, "states_at_the_fermi_level_per_eV_per_atom": 0.12, "mean_states_per_eV_per_atom_in_ranges_from_the_fermi_level": {"−1.5 to 0 eV": 0.69, "−0.3 to 0 eV": 0.16, "0 to 0.3 eV": 0.099, "0 to 1.5 eV": 0.25}, "shares_at_the_fermi_level_percent": {"Hf 5d": 25, "Pd 4d": 14, "Y 4d": 10, "the rest": 50}, "states_at_the_fermi_level_per_eV_per_atom_of_its_element": {"Y 4d": 0.14, "Hf 5d": 0.18, "Pd 4d": 0.022}}, "ground_state": {"method": "r²SCAN", "program": "our DFT code", "energy_above_hull_meV_per_atom": 0, "magnetic_order": "none"}, "notes_on_the_results": {"notes": ["Within 1.5 eV of the Fermi level the density of states, per eV and atom and averaged over about 0.1 eV, is highest (1.54) at the upper end of that range. Within 1.5 eV of the Fermi level it is lowest (0.037) at +0.80 eV.", "The rest of the states lies in shells that aren't named, such as most elements' outer s, or in no orbital, as between the atoms. At the Fermi level it is so large that the named shells are a poor description. Most metals' empty p shells aren't projected on, so their neighbours' counts and shares take in part of that weight."]}, "run_times": {"this_property": ["Our DFT code, r²SCAN single point with density of states (12 atoms, 243 k-points, 1,536-point k-mesh for the density of states): 30 s on 16 vCPUs (AMD EPYC)."]}}